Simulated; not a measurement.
{"formula": "IrV2S4", "space_group": "C2/m", "property": "magnetic ordering temperature, exchange couplings and magnons", "method": {"name": "r²SCAN linear response, with a classical Monte Carlo", "program": "The DFT code and UppASD 6.0.2"}, "notes": ["The spins are turned slightly, with all the electrons free to relax, and the energy is mapped on E = −Σ J e·e over pairs of unit vectors, so a positive J favours parallel spins.", "The response is on a k-mesh of 432 points, with 152 empty bands and a smearing of 0.1 eV.", "The model leaves out anisotropy, which can hold a collinear order against a small gain.", "The Curie–Weiss temperature is much rougher than an ordering temperature, and can have the wrong sign where couplings compete.", "A coupling's neighbours are the number of such pairs that an atom of its first site has, on average.", "The values leave out spin–orbit coupling.", "The remaining notes are on the crystal's structure and ground state.", "Without a U, r²SCAN can turn an insulating sulfide or selenide with moments into a metal, as r²SCAN did GaV₄S₈ in our tests, though most such metals had no gap in HSE06 either.", "r²SCAN can give a metal moments that are too large, or that the real one lacks, and can choose the wrong order."], "caution": "Some of these results are doubtful; see the notes after them.", "structure": {"cell": {"a": 12.207, "b": 3.466, "c": 5.962, "beta": 115.46}, "sites": [["Ir", "2a", 0, 0, 0], ["V", "4i", 0.2682, 0, 0.3107], ["S", "4i", 0.1108, 0, 0.4391], ["S", "4i", 0.3679, 0, 0.0219]], "relaxed_in": "r²SCAN", "starting_structure": "a calculated one from the Alexandria database"}, "values": {"neel_temperature_K": null, "mean_field_temperature_K": null, "curie_weiss_temperature_K": -385, "model_keeps_the_order": false, "magnon_bandwidth_meV": null, "mean_spins_with_what_they_induce_μB": {"V": 2.09}, "chief_couplings": [{"pair": "V–V", "distance_Å": 3.03, "neighbours": 1, "spins": "opposed", "J_meV": -94.8}, {"pair": "V–V", "distance_Å": 3.03, "neighbours": 1, "spins": "parallel", "J_meV": 23.0}, {"pair": "V–V", "distance_Å": 3.47, "neighbours": 2, "spins": "opposed", "J_meV": -18.1}, {"pair": "V–V", "distance_Å": 3.94, "neighbours": 1, "spins": "parallel", "J_meV": 6.0}, {"pair": "V–V", "distance_Å": 3.94, "neighbours": 1, "spins": "opposed", "J_meV": -5.5}, {"pair": "V–V", "distance_Å": 5.76, "neighbours": 1, "spins": "parallel", "J_meV": 1.7}, {"pair": "V–V", "distance_Å": 5.76, "neighbours": 1, "spins": "opposed", "J_meV": -1.6}, {"pair": "V–V", "distance_Å": 5.98, "neighbours": 1, "spins": "parallel", "J_meV": -3.3}, {"pair": "V–V", "distance_Å": 6.9, "neighbours": 6, "spins": "opposed", "J_meV": {"from": -1.1, "to": 1.3}}]}, "ground_state": {"method": "r²SCAN", "program": "dft", "energy_above_hull_meV_per_atom": 79, "magnetic_order": "antiferromagnetic"}, "notes_on_the_results": {"notes": ["In this calculation it is a metal.", "All of one atom's couplings add up to: V +170 meV. In such a sum each counts as positive where it favours this order. The model fades them out between 7 and 14 Å, and each sum is of the faded ones, though the chief couplings are given whole. Pairs that the crystal's symmetry relates have different couplings in this order, which no Heisenberg model on a rigid lattice would give. One cause may be that the order strains the cell, so that the pairs' lengths differ from those listed by up to 0.05 Å. The couplings are therefore averaged, and then add up to: V +37.6 meV. In the model, parallel spins lie 69 meV per spin above this order, with the structure held.", "Cooled in UppASD, the model ends in a spiral or canted state, 14 meV per spin below this order. That gain is 41.9% of the cooled state's energy. In that state the V–V pairs at 3.03 Å that are parallel in this order have a mean cosine of −0.39, and the V–V pairs at 3.03 Å that are opposed in this order have a mean cosine of −0.38. That is for the averaged couplings. With those that were calculated, a small turn lowers this order's energy.", "In a classical Monte Carlo (UppASD) the cooled state orders at 86 K, against 250 K in mean field. Since that state isn't the collinear order that was calculated, neither of its temperatures is given as a value. Couplings from small turns may not hold so far from the calculated order, so they suggest only that turning some spins would lower it.", "The remaining notes are on the crystal's structure and ground state.", "In its magnetic order, a distortion shifts atoms by up to 0.02 Å, which is averaged out in the structure that is given."]}, "run_times": {"this_property": ["r²SCAN single point (14 atoms, 72 k-points, spin-polarised, light settings): 7 s on 16 vCPUs (Intel Xeon).", "r²SCAN single point with exchange couplings (14 atoms, 432 k-points, spin-polarised): 2.0 h on 16 vCPUs (Intel Xeon).", "UppASD, classical Heisenberg Monte Carlo temperature scan with the model's ground state (4 spins and 420 couplings per cell, supercells of some thousands of spins): 49 s on 16 vCPUs (Intel Xeon).", "Together these used 32 vCPU-hours."]}}